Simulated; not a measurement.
{"formula": "Hg2BeTe3", "space_group": "Cmc2_1", "property": "point defect", "of": {"defect": "Te on Hg's site"}, "method": {"name": "DD-RSH-CAM supercell at one k-point, with the atoms held where r²SCAN+rVV10 left them after a search in PBEsol, and corrected for its size", "program": "VASP 6.6.1, with our DFT code for the band gap and the permittivities, and pydefect 0.10.1 for the correction", "known_error": "This sort of defect wasn't checked systematically, but donors' levels deeper than 0.1 eV were 0.4 eV from measured ones on average, and anion vacancies' 0.2 eV."}, "notes": ["Charges from +4 to −2 were calculated, in a supercell of 48 atoms whose images lie 10.5 Å apart. There, at one mean-value k-point, away from Γ, VASP relaxed 25 defect structures with PBEsol, and then, with r²SCAN+rVV10, the best at each charge that the defect held. A relaxation stops, often at its first step in the second functional, once it is predicted to gain under 4 meV more in the first or 8 meV in the second, and that gain is counted. One that runs out of steps may have up to 50 meV left. The size correction (after Kumagai and Oba) uses a static permittivity of 15.8 to 15.9 by axis.", "Only the nearest neighbours are listed, so longer bonds may be left out.", "The remaining notes are on the crystal's structure and ground state.", "Without spin–orbit coupling, a narrow gap in r²SCAN+rVV10 of a compound of Sb, Te, Hg or Tl can be too wide as well as too narrow.", "With spin–orbit coupling a gap in r²SCAN+rVV10 is usually too narrow, so it needn't be nearer the real one than the gap without."], "caution": "Some of these results are doubtful; see the notes after them.", "structure": {"cell": {"a": 13.102, "b": 7.596, "c": 7.195}, "sites": [["Hg", "8b", 0.1584, 0.1696, 0], ["Be", "4a", 0, 0.3459, 0.494], ["Te", "4a", 0, 0.3686, 0.8377], ["Te", "8b", 0.1506, 0.1866, 0.391]], "relaxed_in": "r²SCAN+rVV10", "starting_structure": "a calculated one from the Open Quantum Materials Database"}, "values": {"host_band_gap_eV": 1.43, "stable_charges": [2, 1, 0, -2], "further_charges_may_be_stable": true, "transition_levels": [{"charges": "+2/+1", "above_valence_band_eV": 0.14, "below_conduction_band_eV": 1.29}, {"charges": "+1/0", "above_valence_band_eV": 0.22, "below_conduction_band_eV": 1.21}, {"charges": "0/-2", "above_valence_band_eV": 1.09, "below_conduction_band_eV": 0.34}]}, "ground_state": {"method": "r²SCAN+rVV10", "program": "our DFT code", "energy_above_hull_meV_per_atom": 13, "magnetic_order": "none"}, "notes_on_the_results": {"notes": ["VASP then ran DD-RSH-CAM on five of the defect's structures and on the perfect cell, with the atoms held. Those are the states that were stable in r²SCAN or might become so, and the hybrid hasn't tested any other charge. The valence-band top is the perfect cell's highest level, moved by r²SCAN's step from its k-point to the true top, and the gap of 1.4 eV is DD-RSH-CAM's by our DFT code. These values leave out spin–orbit coupling, which narrows the ground state's gap by 0.25 eV. DD-RSH-CAM's share of exact exchange falls from 100% at short range to 10% at long range, which is the inverse of the crystal's electronic permittivity, and is half way between at 0.4 Å.", "As the Fermi level rises through the gap, the defect's charge goes from +2 to +1, then 0, then −2. (+2/+1) lies 0.14 eV above the valence-band top and 1.29 eV below the conduction-band bottom. (+1/0) lies 0.22 eV above the valence-band top and 1.21 eV below the conduction-band bottom. (0/−2) lies 1.09 eV above the valence-band top and 0.34 eV below the conduction-band bottom. It takes more than one electron at once, but there the charge −1 lies 0.07 eV higher, so near that a negative U isn't shown.", "Counting from the valence-band top, the study from r²SCAN+rVV10's energies, in HSE06's gap of 1.2 eV, has (+2/+1) at 0.07 eV; (+1/0) at 0.17 eV; (0/−2) at 0.90 eV. That puts (+2/+1) 1.15 eV, (+1/0) 1.05 eV and (0/−2) 0.32 eV below HSE06's conduction-band bottom.", "At a charge of +2, it has 4 Te at 2.91 to 3.11 Å, where Hg had 4 Te at 2.82 Å. At a charge of +1, with one unpaired electron and 83% of the atoms' spin on two Te, it has 4 Te at 2.92 to 3.31 Å, where Hg had 4 Te at 2.82 Å, and lies 0.5 Å off the site. At a charge of 0, it has 3 Te at 2.86 to 3.03 Å, where Hg had 4 Te at 2.82 Å (of which 1 Te is now 3.62 Å away), and lies 0.9 Å off the site. At a charge of −2, it has 1 Hg at 2.78 Å and 2 Te at 2.80 to 2.99 Å, where Hg had 4 Te at 2.82 Å (of which 2 Te are now 3.61 to 3.79 Å away), and lies 1.5 Å off the site, and one Te atom has moved 1.0 Å away from the defect's site.", "That near the valence-band top, and at so high a charge, (+2/+1) may not lie in the gap at all, given the error of the correction for the cell's size.", "The charge +1 is stable by only 0.04 eV, which is within this method's error, so it may not be stable at all."]}, "run_times": {"this_property": ["Our DFT code, r²SCAN DFPT permittivity and Born charges with their ground state (12 atoms, 72 k-points, further k-points of its own for the field's response): 99 s on 16 vCPUs (AMD EPYC).", "Our DFT code, RPA@r²SCAN dielectric matrix at one q-point with its ground state (12 atoms, 2 k-points, 1,493 empty bands, 150 eV screening cutoff): 44 s on 16 vCPUs (AMD EPYC).", "Our DFT code, DD-RSH-CAM single point (12 atoms, 48 k-points): 4.5 min on 16 vCPUs (AMD EPYC).", "Our DFT code, DD-RSH-CAM's screened stand-in single point with band energies (12 atoms, 48 k-points, bands at 1 k-point): 4.2 min on 16 vCPUs (AMD EPYC).", "Our DFT code, r²SCAN single point, 2 runs (12 atoms): 13 s (36 k-points) and 36 s (120 k-points) on 4 vCPUs (AMD EPYC).", "Our DFT code, r²SCAN single point with band energies (12 atoms, 72 k-points, bands at 76 k-points): 22 s on 16 vCPUs (Intel Xeon).", "Our DFT code, r²SCAN single point with band energies, 2 runs (12 atoms, bands at 4 k-points): 16 s (64 k-points) and 22 s (72 k-points) on 4 vCPUs.", "Our DFT code, HSE06 single point with band energies (12 atoms, 48 k-points, bands at 1 k-point): 4.3 min on 16 vCPUs (AMD EPYC).", "Our DFT code, r²SCAN DFPT Γ-point phonons, permittivity and Born charges with their ground state (12 atoms, 72 k-points, further k-points of its own for the field's response): 1.9 min on 16 vCPUs (AMD EPYC).", "pydefect, finite-size charge corrections, 28 runs: 2 to 3 s each on 4 vCPUs, summing to 74 s.", "Its runs, timed or not, include those on the perfect crystal, and the semilocal search for the defect's structures."]}}